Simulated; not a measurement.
{"formula": "TbNiNpO6", "space_group": "P-31c", "property": "refractive index and optical absorption", "method": {"name": "r²SCAN+U by independent particles, moved to HSE06's gap, without excitons, local fields, phonons or spin–orbit coupling", "program": "our DFT code", "known_error": "We have no test on magnets or with 4f electrons held in the core, and in our tests on 54 other crystals with direct gaps over 1.2 eV, it missed the refractive index measured below the gap by 3% on average."}, "notes": ["Spin–orbit coupling, which is left out, narrows the band gap by an estimated 0.24 eV, and may move the onsets by as much.", "The onsets share the error of HSE06's gap. In our tests on 44 magnetic insulators of 3d metals, HSE06 missed the measured gap, mostly an edge of absorption, by 0.7 eV on average, and was usually too wide.", "The remaining notes are on the crystal's structure and ground state.", "Tb is calculated as trivalent, with its 4f electrons held in the core, so their moment and levels are left out. Its PAW file is pslibrary's, regenerated with an added f projector that was set by agreement with VASP.", "Tb's filled 4f level can really lie above the anions' bands, and narrow the gap greatly.", "In our tests on oxides of divalent Mn or Ni, the gap in r²SCAN with a U was mostly too narrow, by up to 1.8 eV.", "With spin–orbit coupling a gap in r²SCAN+U is usually too narrow, so it needn't be nearer the real one than the gap without.", "The ground state's values with spin–orbit coupling are our DFT code's without it, plus the changes that VASP finds in r²SCAN+U, since our DFT code can't add it with our PAW files that hold 4f electrons in the core.", "r²SCAN+U can choose the wrong magnetic order, or give one to a crystal that really has none."], "caution": "The crystal's structure or ground state is in some doubt; see the notes after the results.", "values": {"refractive_index_at_long_wavelengths": 2.21, "electronic_permittivity": 4.87, "refractive_index_at_589_nm": 2.32, "refractive_index_at_589_nm_by_polarisation": {"across c": 2.37, "along c": 2.22}, "birefringence_at_long_wavelengths": 0.117, "birefringence_at_589_nm": 0.145, "abbe_number": null, "onset_of_direct_absorption_at_1_per_μm_eV": 2.56, "onset_above_band_gap_eV": 0.04, "onset_of_direct_absorption_at_10_per_μm_eV": 3.42, "direct_absorption_at_589_nm_per_μm": 0, "efficiency_of_an_ideal_solar_cell_0.5_μm_thick_by_direct_absorption_percent": 6.5}, "structure": {"cell": {"a": 5.248, "c": 9.966}, "sites": [["Tb", "2b", 0, 0, 0], ["Ni", "2c", "1/3", "2/3", 0.25], ["Np", "2d", "2/3", "1/3", 0.25], ["O", "12i", 0.0073, 0.3543, 0.6378]], "relaxed_in": "r²SCAN+U (U = 2.4 eV on Ni)", "starting_structure": "a calculated one from the Alexandria database"}, "ground_state": {"method": "r²SCAN+U", "program": "our DFT code", "energy_above_hull_meV_per_atom": 33, "magnetic_order_without_4f_moments": "antiferromagnetic", "kind_of_order_is_decided_in_this_method": false}, "notes_on_the_results": {"notes": ["Every transition is moved up by 1.62 eV, which makes the least direct gap 2.54 eV, as in HSE06. That is also its band gap, to within 0.02 eV.", "The transition across r²SCAN+U's least direct gap, at M, is forbidden or nearly so: its Kane energy 2|p|²/m is under 0.01 eV. No transition at that point up to 3.0 eV higher has a mean Kane energy of 1 eV.", "The polarisations' onsets lie close together: their spread, from where one reaches 1 per μm to where all do, is 0.02 eV.", "Up to 10 eV, the mean ε₂, smoothed by 0.1 eV, has 6 peaks, of which the lowest in energy and the most prominent are 3.6 at 3.7 eV, 4.4 at 4.3 eV, 5.0 at 6.9 eV and 5.0 at 8.7 eV.", "The mean index rises by 0.1384 from 656 to 486 nm, for an Abbe number of 9.5, which doesn't count, since the crystal absorbs at or near those wavelengths.", "Sunlight (AM1.5G) offers 6.0 mA/cm² above the band gap of 2.52 eV, of which a film 500 nm thick on a mirror, with no reflection at its front, absorbs 3.2. With only the radiative loss of a perfect absorber with that gap, a film's efficiency would be 6.5%. That is as uncertain as the absorption near the edge.", "The shift exceeds the gap that it corrects, so the strength of the absorption near the edge is uncertain. Where that absorption is strong, the index is uncertain too, even at long wavelengths. In a magnet one shift for all transitions is crude, and those within an ion's own shell, which colour many such crystals, are missing. If p, d or f levels of Np form a band edge, spin–orbit coupling mixes them, which can brighten a weak or forbidden transition, though not one that parity forbids. The 4f electrons of Tb are held in the core, so every transition from or to them is missing, and the real crystal can absorb light below these onsets. r²SCAN+U misplaces the f levels of Np, so the transitions from or to them are unreliable.", "The remaining notes are on the crystal's structure and ground state.", "The magnetic order is undecided, since the lowest states are too close to rank with confidence.", "The gap depends on the order: in r²SCAN+U and on the same k-points, another state, with a net moment of 2.0 μB per formula unit, has a gap that is 0.07 eV narrower.", "The ground state's band edges weren't searched for again with spin–orbit coupling, so its gap with that may be too wide."]}, "run_times": {"this_property": ["Our DFT code, HSE06 single point with band energies (18 atoms, 48 k-points, bands at 2 k-points, spin-polarised): 3.5 min on 16 vCPUs (Intel Xeon).", "Our DFT code, r²SCAN+U single point with independent-particle optics, 2 runs (18 atoms, 196 k-points, spin-polarised): 53 s (1 k-point for the optics, 68 empty bands) and 12 min (97 empty bands, k·p interpolation between the k-points) on 16 vCPUs (Intel Xeon).", "Together these used 4.4 vCPU-hours."]}}